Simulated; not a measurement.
{"formula": "La2Rh3", "space_group": "Fdd2", "property": "electric field gradients and quadrupole couplings", "method": {"name": "r²SCAN", "program": "dft", "known_error": "In our tests on 74 crystals, 83 quadrupole couplings of various elements lay typically 10% from the measured ones, and within 25% four times in five, though small ones can be far off."}, "notes": ["The gradients are for atoms at rest. Vzz is the tensor's principal value of largest size. A coupling is the size of eQVzz/h, for the isotope's tabulated quadrupole moment Q (Stone, IAEA, INDC(NDS)-0833, 2021). A site's number counts its element's sites in the structure's order."], "caution": "Some of these results are doubtful; see the notes after them.", "values": {"sites": {"La": {"Vzz_1e21_V_per_m2": 8.65, "asymmetry": 0.53, "Vzz_axis": "at 62° to its shortest bond (to Rh)", "isotope": "139La", "quadrupole_coupling_size_MHz": 43.1, "highest_NQR_line_MHz": 8.97}, "Rh1": {"Vzz_1e21_V_per_m2": -5.66, "asymmetry": 0.52}, "Rh2": {"Vzz_1e21_V_per_m2": -11.2, "asymmetry": 0.63}}}, "structure": {"cell": {"a": 9.716, "b": 16.321, "c": 5.386}, "sites": [["La", "16b", 0.0819, 0.2025, 0], ["Rh", "8a", 0, 0, 0.2209], ["Rh", "16b", 0.0762, 0.1254, 0.4854]], "relaxed_in": "r²SCAN", "starting_structure": "a calculated one from the Alexandria database"}, "ground_state": {"method": "r²SCAN", "program": "dft", "energy_above_hull_meV_per_atom": 104, "magnetic_order": "none"}, "notes_on_the_results": {"notes": ["At Rh1 and Rh2, a coarser mesh of k-points may change the gradient by up to a quarter, or by 0.04 × 10²¹ V/m² where it is small.", "The remaining notes are on the crystal's structure and ground state.", "Another structure of this formula, one built by analogy in space group Cmce, lies 25 meV per atom below the crystal."]}, "run_times": {"this_property": ["r²SCAN single point with electric field gradients, 2 runs (10 atoms): 30 s (1,029 k-points) and 78 s (2,025 k-points) on 16 vCPUs (Intel Xeon)."]}}